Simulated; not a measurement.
{"formula": "YbU(BO3)2", "space_group": "R-3", "property": "plasma frequency and Fermi velocity", "method": {"name": "r²SCAN+U (U = 1 eV on uranium)", "program": "The DFT code and BoltzTraP2 26.3.1", "known_error": "In our tests on 28 metals, its plasma frequencies missed the measured ones by 13% in the median and were mostly too high, most of all in the magnets Fe and FeSn, at 1.7 and 2.6 times the measured."}, "notes": ["BoltzTraP2 interpolated the bands from 2432 irreducible k-points. The sums over the Fermi surface are at 300 K, without spin–orbit coupling, averaged over magnetic domains. The plasma frequency is Drude's, unscreened. All electrons are taken to have one mean free path λ, which isn't calculated. Correlations that make electrons heavier are left out.", "In reality an actinide's 5f bands are much changed by spin–orbit coupling and by correlation, which are left out, so these figures are only a rough guide wherever those bands reach the Fermi level.", "These figures depend on the U, and this method can leave a real Mott insulator metallic.", "These are the figures of the magnetic order that is given, and can change much with that order.", "The remaining notes are on the crystal's structure and ground state.", "r²SCAN binds trivalent Yb too weakly, by about 0.6 eV for each Yb atom beyond its usual error, and divalent YbCl₂ by 0.4, in our tests against measurement. It also puts Yb's filled 4f levels too high, which narrows the gap of a compound of divalent Yb or closes it.", "The ground state's moments on uranium are the spins alone, without the orbital moments that spin–orbit coupling brings. The real moments on uranium, and their order, may be quite different, or they may vanish.", "r²SCAN+U can choose the wrong magnetic order, or give one to a crystal that really has none."], "caution": "Some of these results are doubtful; see the notes after them.", "structure": {"cell": {"a": 5.042, "c": 17.065}, "sites": [["Yb", "3a", 0, 0, 0], ["U", "3b", 0, 0, 0.5], ["B", "6c", 0, 0, 0.2513], ["O", "18f", -0.0077, 0.2694, 0.2505]], "relaxed_in": "r²SCAN+U (U = 1 eV on uranium)", "starting_structure": "a calculated one from the Alexandria database"}, "values": {"plasma_frequency_eV": 0.44, "rms_fermi_velocity_1e5_m_per_s": 0.28, "resistivity_times_mean_free_path_1e-16_ohm_m2": 77.9, "lowest_plasma_frequency_eV": 0.41, "highest_plasma_frequency_eV": 0.5, "resistivity_times_mean_free_path_along_best_axis_1e-16_ohm_m2": 66.0, "resistivity_times_mean_free_path_along_worst_axis_1e-16_ohm_m2": 85.6, "spin_polarisation_of_current_percent": 100}, "ground_state": {"method": "r²SCAN+U", "program": "dft", "energy_above_hull_meV_per_atom": 2, "magnetic_order": "ferrimagnetic", "kind_of_order_is_decided_in_this_method": false}, "notes_on_the_results": {"notes": ["The plasma frequency is 0.41 eV in the ab plane and 0.50 along c, with a root mean square of 0.44.", "The resistivity times λ is 85.6 × 10⁻¹⁶ Ω m² in the ab plane and 66.0 along c, with a harmonic mean of 77.9.", "The mean plasma frequency is 0.44 eV for the majority spin and 0.00 eV for the minority spin, which add in squares. In these sums the two spins have 1.18 and 0.00 states per eV and atom. With one relaxation time, the current's spin polarisation is 100%, in favour of the majority spin.", "A plasma frequency under 0.2 eV may be mostly the k-mesh's noise.", "The remaining notes are on the crystal's structure and ground state.", "The magnetic order is undecided, since the lowest states are too close to rank with confidence.", "A distortion to a lower symmetry strains the crystal by up to 0.3% and shifts atoms by up to 0.02 Å, which is averaged out in the structure that is given.", "The crystal comes out as a metal with its U, which suits insulators: a U favours moments, and an order of charges or orbitals that would open a gap can be missed.", "A further run with spin–orbit coupling ended with markedly other moments than the ground state's, which may or may not be the coupling's doing."]}, "run_times": {"this_property": ["r²SCAN+U single point with band energies, 6 runs (10 atoms, 770 k-points, spin-polarised): from 2.2 min (bands at 1,216 k-points) to 7.0 min (bands at 320 k-points) on 16 vCPUs, summing to 32 min.", "BoltzTraP2, band interpolation and Boltzmann transport, 3 runs (10 atoms, 2 bands): from 2 s (325 irreducible k-points) to 23 s (2,432 irreducible k-points) on 4 vCPUs (AMD EPYC), summing to 28 s.", "Together these used 8.6 vCPU-hours."]}}